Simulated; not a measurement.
{"series": "WO(OH)* → WO2* + H*, on the clean faces of conductors", "what_changes": "the face", "about": "These values are gathered from the members' own records, and the series may have further members that aren't given here. A pair of members is compared in the methods that have both. The methods disagree on it if two put it in opposite orders, each by more than any stated margin, and it's otherwise too close to tell if one is within that margin. Signs are counted likewise. A percentage is null where the mean size is within the margin. Agreement between methods doesn't show that they're right.", "quantities": [{"quantity": "the reaction's energy, in eV", "methods_and_checks": ["Plane-wave PAW DFT. rev-vdW-DF2 made the structures and vibrations, from starts that learned potentials proposed, and r²SCAN+rVV10, optB88-vdW and RPBE are single points on those structures. optB88-vdW is close kin to rev-vdW-DF2, so their agreement shows little, and RPBE has no dispersion, so it binds large fragments too weakly. A star marks what is adsorbed. Each fragment is alone in its cell on a clean face, where a film that grows is crowded and rough. Energies are electronic, with no zero-point energy unless they say so. Against 9 binding energies of H, O and small molecules on Ru, Rh and Ir, derived from measurements, the mean absolute error was 0.33 eV (29% of the mean size) in rev-vdW-DF2, 0.49 (43%) in r²SCAN+rVV10, 0.33 (29%) in optB88-vdW and 0.29 (25%) in RPBE. In rev-vdW-DF2, all of them were too strong. RPBE's error is mostly that of NH₃ and two alkanes, which it binds too weakly or not at all. In rev-vdW-DF2, 7 differences between them of over 0.2 eV (0.61 on average) were 25% off, and 100% had the right sign. So rev-vdW-DF2 missed our pass mark (0.2 eV and 25%, with differences under 50% off and 85% right in sign). Trends between faces are barely tested. No measured case had a halogen, a precursor or a large ligand, or was on Mo or a compound. In all 26 whole reactions that were checked against tabulated enthalpies (of metal halides, carbonyls and RuO₄), all four methods put the way from the gaseous precursor to the film too far uphill, by a mean 1.6 to 1.9 eV a molecule (47% to 57% of the mean size). Their spread doesn't show this error, and how it's shared among the steps is unknown."], "members": [{"member": "W(110)", "rev-vdW-DF2": -0.73, "r²SCAN+rVV10": -0.81, "optB88-vdW": -0.73, "RPBE": -0.73}, {"member": "tetragonal WSi₂(112)", "note": "WO2* moves distant atoms of the slab by up to 0.41 Å, so its energy may include a change of the face itself.", "rev-vdW-DF2": -0.61, "r²SCAN+rVV10": -0.65, "optB88-vdW": -0.65, "RPBE": -0.51}], "agreement": {"margin": 0.05, "all methods but RPBE": {"on_each_member's_sign": {"agree": 2, "disagree": 0}, "on_each_pair's_order": {"agree": 1, "disagree": 0}}, "all methods": {"on_each_member's_sign": {"agree": 2, "disagree": 0}, "on_each_pair's_order": {"agree": 1, "disagree": 0}}, "r²SCAN+rVV10 against rev-vdW-DF2": {"on_each_member's_sign": {"agree": 2, "disagree": 0}, "on_each_pair's_order": {"agree": 1, "disagree": 0}, "mean_difference": -0.06, "mean_absolute_difference_as_percent_of_the_mean_size": 9.0, "mean_absolute_difference_in_changes_between_members_as_percent_of_their_mean_size": 33.3}, "optB88-vdW against rev-vdW-DF2": {"on_each_member's_sign": {"agree": 2, "disagree": 0}, "on_each_pair's_order": {"agree": 1, "disagree": 0}, "mean_difference": -0.02, "mean_absolute_difference_as_percent_of_the_mean_size": 3.0, "mean_absolute_difference_in_changes_between_members_as_percent_of_their_mean_size": 33.3}, "RPBE against rev-vdW-DF2": {"on_each_member's_sign": {"agree": 2, "disagree": 0}, "on_each_pair's_order": {"agree": 1, "disagree": 0}, "mean_difference": 0.05, "mean_absolute_difference_as_percent_of_the_mean_size": 7.5, "mean_absolute_difference_in_changes_between_members_as_percent_of_their_mean_size": 83.3}}}, {"quantity": "the barrier, as the rise from the reactants to the highest of them, the top and the products, in eV", "methods_and_checks": ["Plane-wave PAW DFT. rev-vdW-DF2 made the structures and vibrations, from starts that learned potentials proposed, and r²SCAN+rVV10, optB88-vdW and RPBE are single points on those structures. optB88-vdW is close kin to rev-vdW-DF2, so their agreement shows little, and RPBE has no dispersion, so it binds large fragments too weakly. A star marks what is adsorbed. Each fragment is alone in its cell on a clean face, where a film that grows is crowded and rough. Energies are electronic, with no zero-point energy unless they say so. Against 15 barriers of small molecules on Ru, Rh, Ir and NiAl, derived from measurements (three are those of functionals that match molecular beams, one of them RPBE), the mean absolute error was 0.41 eV (46% of the mean size) in rev-vdW-DF2, 0.50 (55%) in r²SCAN+rVV10, 0.35 (39%) in optB88-vdW and 0.16 (18%) in RPBE. On average rev-vdW-DF2 put the 7 from the gas 0.56 eV (77%) too low, the 5 splittings on the surface 0.29 eV (31%) too low and the 3 recombinations 0.28 eV (22%) too high. In rev-vdW-DF2, 29 differences between them of over 0.2 eV (0.87 on average) were 58% off, and 86% had the right sign. So rev-vdW-DF2 missed our pass mark (0.2 eV and 25%, with differences under 50% off and 85% right in sign). RPBE met it. Trends between faces are barely tested. No measured case had a halogen, a precursor or a large ligand, or was on Mo or a silicide. In all 26 whole reactions that were checked against tabulated enthalpies (of metal halides, carbonyls and RuO₄), all four methods put the way from the gaseous precursor to the film too far uphill, by a mean 1.6 to 1.9 eV a molecule (47% to 57% of the mean size). Their spread doesn't show this error, and how it's shared among the steps is unknown."], "members": [{"member": "W(110)", "rev-vdW-DF2": 0.68, "r²SCAN+rVV10": 0.75, "optB88-vdW": 0.72, "RPBE": 0.7}, {"member": "tetragonal WSi₂(112)", "note": "WO2* moves distant atoms of the slab by up to 0.41 Å, so its energy may include a change of the face itself.", "rev-vdW-DF2": 0.84, "r²SCAN+rVV10": 1.09, "optB88-vdW": 0.86, "RPBE": 0.92}], "agreement": {"margin": 0.05, "all methods but RPBE": {"on_each_member's_sign": {"agree": 2, "disagree": 0}, "on_each_pair's_order": {"agree": 1, "disagree": 0}}, "all methods": {"on_each_member's_sign": {"agree": 2, "disagree": 0}, "on_each_pair's_order": {"agree": 1, "disagree": 0}}, "r²SCAN+rVV10 against rev-vdW-DF2": {"on_each_member's_sign": {"agree": 2, "disagree": 0}, "on_each_pair's_order": {"agree": 1, "disagree": 0}, "mean_difference": 0.16, "mean_absolute_difference_as_percent_of_the_mean_size": 21.1, "mean_absolute_difference_in_changes_between_members_as_percent_of_their_mean_size": 112.5}, "optB88-vdW against rev-vdW-DF2": {"on_each_member's_sign": {"agree": 2, "disagree": 0}, "on_each_pair's_order": {"agree": 1, "disagree": 0}, "mean_difference": 0.03, "mean_absolute_difference_as_percent_of_the_mean_size": 3.9, "mean_absolute_difference_in_changes_between_members_as_percent_of_their_mean_size": 12.5}, "RPBE against rev-vdW-DF2": {"on_each_member's_sign": {"agree": 2, "disagree": 0}, "on_each_pair's_order": {"agree": 1, "disagree": 0}, "mean_difference": 0.05, "mean_absolute_difference_as_percent_of_the_mean_size": 6.6, "mean_absolute_difference_in_changes_between_members_as_percent_of_their_mean_size": 37.5}}}]}